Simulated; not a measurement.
{"formula": "LuPO4", "space_group": "I4_1/amd", "property": "the elastic constants, and the bulk, shear and Young's moduli", "method": {"name": "small strains, starting from the crystal as relaxed in PBE+D3", "program": "our DFT code", "run_in": "PBE+D3", "as_run": ["Our DFT code strained the relaxed crystal, in PBE+D3."], "in_general": "The cell is strained slightly along each independent direction, its atoms are relaxed, and the elastic constants are read from the stresses, in the ground state's own method and magnetic order. The moduli are Hill's means for a dense polycrystal at 0 K. They say how a perfect crystal gives at first, and nothing of when it yields or breaks. Our DFT code, VASP or ABINIT gives the forces and stresses, and our own scripts fit the constants to them. Outside our DFT code they also relax the atoms, and they correct VASP's stress for its cutoff."}, "notes": ["Our DFT code strained the relaxed crystal, in PBE+D3."], "caution": "Some of these results are doubtful; see the notes after them.", "values": {"bulk_modulus_in_GPa": 152, "shear_modulus_in_GPa": 70, "Young's_modulus_in_GPa": 182}, "structure": {"origin_choice": 2, "cell": {"a": 6.82, "c": 5.982}, "sites": [["Lu", "4a", 0, 0.75, 0.125], ["P", "4b", 0, 0.25, 0.375], ["O", "16h", 0, 0.0729, 0.2123]], "relaxed_in": "PBE+D3", "starting_structure": "a measured one from the Crystallography Open Database"}, "notes_on_the_results": {"notes": ["Elastic constants in GPa (atoms relaxed under strains of about 1%, x along a and y in the plane of a and b): C₁₁ = 286, C₁₂ = 30.3, C₁₃ = 101, C₃₃ = 369, C₄₄ = 80.6, C₆₆ = 21.8.", "A polycrystal, by Hill's mean: bulk modulus 152 GPa, shear modulus 70.2 GPa, Young's modulus 182 GPa, Poisson's ratio 0.30. The crystal is so anisotropic that the mean is only a rough guide, since Reuss's and Voigt's bounds put the shear modulus between 56.6 and 83.7 GPa."]}, "run_times": {"this_calculation": ["Our DFT code, PBE+D3 relaxation in a fixed cell for the elastic constants, 4 runs (12 atoms, 5×5×5 k-mesh): from 7 s (4 steps) to 11 s (5 steps) on 4 vCPUs (AMD EPYC), summing to 37 s."]}}